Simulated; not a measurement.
{"material": "amorphous SiO₂/largely crystalline HfO₂ with an oxide layer of 75% Ca and 25% Ti", "family": "dipole layers between amorphous silica and largely crystalline hafnia", "design": {"dopant": "Ti", "codopant": "Ca", "share": 75}, "added_cations_1e14_per_cm2": {"Ca": 5.44, "Ti": 1.81}, "method": "Learned potentials made this structure. NEP89 quenched the two films, and PET-MAD relaxed them, and then, with every mass set to 25 u, melted the middle of the stack at 5000 K, held it at 3200 K for 4.5 ps, cooled it to 1400 K in 9 ps and then to 100 K, and relaxed it. r²SCAN at 500 eV (PAW, Γ point, dipole correction) then relaxed it for up to 12 steps, towards 0.12 eV/Å. Atoms tagged 0 stayed where the potentials put them, and those tagged 2 moved as one body. The undoped stacks' and crystalline oxides' values were calculated beforehand in the DFT code, with the same PAW files. A threshold shift is the vacuum step of a blank, which is the same stack with a layer of HfO₂, less this stack's.", "check_against_measurements": "This method missed its check: for six elements, differences between mean shifts were 0.32 V off, where 0.25 was allowed and predicting no change gives 0.44. That supports a large change's direction, and not its size. The other quantities are unchecked. No measured shift was compared for Ca. Measured with Ti alone, in other stacks: about +0.25 V for 1 nm of its oxide (Maeng et al., Applied Physics Letters 96, 082905, 2010).", "limits": "There is no silicon channel, gate metal or fixed charge, and the layer was put at the interface by hand. The potentials have no explicit long-range electrostatics. PET-MAD's energies favour large dipoles more than r²SCAN's do, so it probably exaggerates differences between layers. The slab's free faces can set its gap. The melt's height is fixed by an assumed volume for each oxide, which the added thickness mostly repeats.", "note": "This is one small glass. Its step scatters from glass to glass by 0.6 to 1.2 V, depending on the layer, so only the mean of many is a prediction. A state's shares are as the DFT code divides it among the atoms, and another division would give other shares.", "zero_of_the_shifts": "The blank only adds HfO₂ to HfO₂, which should shift nothing, yet its vacuum step lies 0.26 ± 0.05 V from that of the stack with no layer, for an unknown cause. So the zero of these shifts is unsure by about that much, and those from the blank were mostly more negative than the measured ones.", "threshold_shift_of_all_cells_V": {"mean": -0.563, "standard_error": 0.072, "cells": 128, "mean_from_the_stack_with_no_layer": -0.298}, "r2SCAN": {"vacuum_step_hafnia_less_silica_eV": -2.624, "slab_gap_eV": 2.448, "highest_filled_state_shares": {"O": 0.94, "Si": 0.04, "Hf": 0.0, "Ca": 0.02, "Ti": 0.0}, "lowest_empty_state_shares": {"O": 0.19, "Si": 0.0, "Hf": 0.04, "Ca": 0.0, "Ti": 0.76}, "threshold_shift_V": 0.766, "largest_force_left_eV_per_angstrom": 0.11, "dopants": {"Ca": {"effective_coordination_number": 4.73, "oxygen_bond_angstrom": 2.343, "share_of_its_oxygens_on_Si": 0.6, "share_of_its_oxygens_on_Hf": 0.52}, "Ti": {"effective_coordination_number": 3.93, "oxygen_bond_angstrom": 1.864, "share_of_its_oxygens_on_Si": 0.3, "share_of_its_oxygens_on_Hf": 0.6}}, "Si_O_Si_bridges": 41, "oxygens_on_one_Si": 14, "O_O_bonds": 0}, "structure_from_the_learned_potentials": {"cell_angstrom": [10.5, 10.5, 29.0], "elements": "O O Si O Si O O O O O Si Si O O O O O O O Si O O Si O O O O O Si O O O O Si O Si O Si O O Si O O O Si O O O Si O Si Si Si Si Si O O O O O O O O O Si Si Si Si O Si O Si Hf O O O Hf Hf O O O O O O Hf Hf O O O O O O O O O O O O O O O Hf Hf O O Hf Hf O O Hf Hf O O O Hf O O Hf Hf Hf O Hf O O O O O Hf O O Hf Hf O Hf O O O O Hf Hf O O Hf Hf O O O O O Ca Ti O O O O Ca Ca Ca Ca Ti O Ca", "tags": "000100110111100000111011001101010000010101100100101111111100111110000000112212212121222121111221222222112111122221221122112121122211211112121112111111111111111111", "positions_angstrom": [[3.497, 2.172, 6.509], [4.709, 10.22, 8.836], [0.591, 2.062, 8.87], [7.55, 2.638, 9.665], [2.102, 1.363, 6.519], [1.678, 7.81, 5.411], [0.843, 1.844, 10.445], [4.054, 3.362, 11.993], [9.574, 1.588, 8.527], [8.502, 0.48, 10.8], [7.192, 4.206, 9.969], [0.466, 5.432, 12.229], [6.179, 4.493, 11.212], [1.025, 2.388, 5.853], [9.637, 4.157, 6.602], [4.038, 8.484, 6.063], [7.383, 0.137, 8.478], [5.687, 0.768, 6.669], [4.868, 7.97, 11.009], [4.645, 4.815, 11.659], [0.065, 6.195, 10.843], [10.448, 8.305, 9.144], [4.735, 0.995, 9.842], [8.555, 4.964, 10.324], [1.365, 6.654, 7.791], [8.922, 6.267, 8.222], [8.295, 7.556, 10.575], [2.37, 7.842, 10.066], [2.509, 8.99, 6.169], [9.784, 9.846, 17.803], [2.26, 10.498, 5.644], [3.503, 1.076, 10.875], [4.19, 7.248, 8.439], [8.236, 1.189, 9.346], [9.948, 6.637, 5.876], [6.011, 10.142, 7.81], [7.526, 5.428, 6.182], [3.904, 7.198, 10.046], [5.747, 3.474, 6.583], [1.955, 5.922, 12.597], [4.978, 2.168, 7.123], [10.087, 5.843, 13.553], [0.351, 3.813, 12.122], [4.911, 2.234, 8.766], [9.001, 5.64, 6.73], [7.561, 7.174, 13.288], [5.216, 6.1, 6.543], [1.629, 1.094, 8.067], [0.732, 2.248, 12.049], [0.963, 3.523, 8.23], [3.005, 6.197, 13.814], [9.246, 6.404, 9.84], [7.17, 0.441, 11.846], [3.651, 1.839, 12.338], [8.106, 8.105, 12.066], [3.879, 5.589, 10.461], [4.465, 5.7, 13.063], [2.121, 1.983, 12.86], [6.573, 4.87, 8.636], [2.074, 9.091, 7.721], [2.688, 2.292, 17.737], [5.986, 0.936, 10.879], [10.255, 1.158, 12.65], [7.28, 1.175, 13.263], [10.255, 9.439, 16.265], [6.244, 4.941, 7.029], [4.938, 7.596, 7.071], [1.471, 7.997, 8.717], [6.199, 8.6, 7.343], [1.042, 6.544, 6.192], [1.518, 5.007, 5.908], [0.704, 3.779, 6.628], [9.903, 8.869, 19.584], [8.111, 2.624, 19.549], [6.335, 6.477, 21.774], [9.835, 3.954, 21.584], [6.269, 3.604, 19.516], [8.085, 5.361, 22.066], [8.081, 9.241, 23.52], [9.702, 5.1, 17.844], [6.335, 3.952, 21.582], [1.04, 2.523, 19.607], [2.835, 6.476, 21.776], [1.021, 7.813, 19.17], [4.584, 5.362, 22.066], [1.083, 0.114, 22.052], [8.088, 6.802, 23.586], [2.768, 10.233, 17.95], [9.834, 1.233, 21.766], [5.764, 8.87, 15.267], [3.168, 4.909, 17.83], [9.844, 2.097, 17.781], [4.584, 5.1, 19.981], [4.582, 9.242, 23.524], [4.585, 6.801, 23.589], [1.088, 5.018, 19.921], [6.332, 9.205, 21.57], [4.583, 3.988, 23.535], [9.835, 6.479, 21.764], [4.582, 1.546, 23.581], [9.835, 9.208, 21.568], [6.335, 7.951, 23.157], [1.06, 1.067, 18.156], [8.81, 9.393, 15.427], [2.835, 9.202, 21.57], [7.969, 6.082, 18.081], [6.386, 8.925, 19.473], [4.738, 10.297, 19.749], [8.112, 6.988, 16.143], [1.084, 5.362, 22.065], [9.835, 7.949, 23.151], [1.085, 3.988, 23.537], [1.084, 1.545, 23.583], [4.614, 0.902, 16.186], [2.835, 7.951, 23.157], [2.834, 1.228, 21.765], [6.193, 2.101, 18.111], [4.4, 1.138, 18.188], [9.835, 2.695, 23.164], [6.334, 2.694, 23.162], [4.406, 2.591, 19.688], [7.987, 1.185, 18.015], [8.083, 3.988, 23.538], [6.259, 4.962, 17.957], [2.833, 3.952, 21.581], [3.228, 7.647, 17.628], [8.261, 7.73, 19.268], [4.583, 0.112, 22.05], [1.08, 6.8, 23.586], [6.334, 1.229, 21.768], [9.264, 7.34, 14.449], [2.716, 3.761, 19.463], [8.084, 1.546, 23.585], [2.814, 8.797, 19.356], [8.08, 10.306, 19.883], [8.038, 5.097, 19.919], [1.008, 10.341, 19.862], [1.083, 9.24, 23.523], [9.869, 3.758, 19.4], [8.084, 0.115, 22.051], [4.609, 7.768, 19.78], [3.262, 7.756, 14.152], [4.605, 6.307, 18.341], [2.834, 2.694, 23.16], [0.731, 0.187, 15.981], [0.318, 7.957, 15.912], [5.57, 3.182, 14.998], [6.233, 7.534, 17.784], [9.545, 8.576, 12.728], [3.57, 3.552, 15.88], [7.037, 8.673, 16.358], [7.037, 9.337, 12.098], [7.549, 1.349, 16.018], [4.534, 1.087, 13.443], [2.599, 5.368, 15.135], [5.289, 7.969, 13.096], [1.374, 6.266, 17.219], [0.084, 9.731, 11.001], [3.381, 9.328, 15.766], [5.9, 1.538, 14.87], [6.732, 9.958, 17.738], [9.188, 1.131, 14.524]]}, "structure_after_r2SCAN": {"cell_angstrom": [10.5, 10.5, 29.0], "elements": "O O Si O Si O O O O O Si Si O O O O O O O Si O O Si O O O O O Si O O O O Si O Si O Si O O Si O O O Si O O O Si O Si Si Si Si Si O O O O O O O O O Si Si Si Si O Si O Si Hf O O O Hf Hf O O O O O O Hf Hf O O O O O O O O O O O O O O O Hf Hf O O Hf Hf O O Hf Hf O O O Hf O O Hf Hf Hf O Hf O O O O O Hf O O Hf Hf O Hf O O O O Hf Hf O O Hf Hf O O O O O Ca Ti O O O O Ca Ca Ca Ca Ti O Ca", "tags": "000100110111100000111011001101010000010101100100101111111100111110000000112212212121222121111221222222112111122221221122112121122211211112121112111111111111111111", "positions_angstrom": [[3.497, 2.172, 6.509], [4.709, 10.22, 8.836], [0.591, 2.062, 8.87], [7.538, 2.622, 9.667], [2.102, 1.363, 6.519], [1.678, 7.81, 5.411], [0.849, 1.779, 10.434], [4.049, 3.284, 11.897], [9.574, 1.588, 8.527], [8.483, 0.468, 10.796], [7.179, 4.182, 9.955], [0.42, 5.342, 12.112], [6.173, 4.453, 11.2], [1.025, 2.388, 5.853], [9.637, 4.157, 6.602], [4.038, 8.484, 6.063], [7.383, 0.137, 8.478], [5.687, 0.768, 6.669], [4.894, 7.894, 10.948], [4.627, 4.746, 11.583], [0.03, 6.172, 10.774], [10.448, 8.305, 9.144], [4.703, 0.994, 9.817], [8.535, 4.934, 10.333], [1.365, 6.654, 7.791], [8.922, 6.267, 8.222], [8.21, 7.531, 10.459], [2.366, 7.812, 10.068], [2.509, 8.99, 6.169], [9.672, 9.705, 17.548], [2.26, 10.498, 5.644], [3.436, 1.017, 10.816], [4.19, 7.248, 8.439], [8.236, 1.189, 9.346], [9.948, 6.637, 5.876], [6.011, 10.142, 7.81], [7.526, 5.428, 6.182], [3.884, 7.147, 10.016], [5.747, 3.474, 6.583], [1.929, 5.795, 12.417], [4.978, 2.168, 7.123], [10.067, 5.724, 13.456], [0.26, 3.729, 12.03], [4.911, 2.234, 8.766], [9.001, 5.64, 6.73], [7.487, 7.096, 13.119], [5.216, 6.1, 6.543], [1.629, 1.094, 8.067], [0.712, 2.184, 12.02], [0.963, 3.523, 8.23], [2.93, 6.086, 13.658], [9.195, 6.367, 9.816], [7.132, 0.425, 11.794], [3.612, 1.785, 12.26], [8.026, 8.085, 11.938], [3.868, 5.531, 10.395], [4.419, 5.602, 12.997], [2.112, 2.02, 12.856], [6.573, 4.87, 8.636], [2.074, 9.091, 7.721], [2.547, 2.116, 17.461], [5.94, 0.949, 10.866], [10.285, 1.065, 12.64], [7.243, 1.184, 13.194], [10.132, 9.358, 15.996], [6.244, 4.941, 7.029], [4.938, 7.596, 7.071], [1.471, 7.997, 8.717], [6.199, 8.6, 7.343], [1.042, 6.544, 6.192], [1.518, 5.007, 5.908], [0.704, 3.779, 6.628], [9.789, 8.656, 19.29], [8.005, 2.435, 19.312], [6.21, 6.243, 21.473], [9.71, 3.72, 21.284], [6.144, 3.418, 19.226], [7.96, 5.127, 21.766], [7.956, 9.006, 23.219], [9.574, 4.907, 17.53], [6.21, 3.718, 21.282], [0.914, 2.323, 19.348], [2.71, 6.242, 21.475], [0.9, 7.614, 18.858], [4.459, 5.128, 21.765], [0.958, -0.12, 21.751], [7.963, 6.568, 23.286], [2.634, 10.054, 17.684], [9.709, 0.999, 21.465], [5.649, 8.798, 15.063], [3.037, 4.722, 17.537], [9.724, 1.946, 17.51], [4.464, 4.896, 19.676], [4.457, 9.007, 23.223], [4.46, 6.567, 23.289], [0.961, 4.822, 19.621], [6.207, 8.97, 21.27], [4.458, 3.754, 23.235], [9.71, 6.245, 21.464], [4.457, 1.312, 23.28], [9.71, 8.973, 21.268], [6.21, 7.717, 22.856], [0.937, 0.89, 17.902], [8.684, 9.31, 15.197], [2.71, 8.968, 21.269], [7.846, 5.882, 17.772], [6.254, 8.694, 19.187], [4.601, 10.065, 19.468], [8.041, 6.868, 15.917], [0.958, 5.128, 21.764], [9.71, 7.715, 22.851], [0.96, 3.754, 23.236], [0.959, 1.311, 23.282], [4.506, 0.756, 15.98], [2.71, 7.716, 22.856], [2.709, 0.994, 21.464], [6.08, 1.854, 17.944], [4.263, 0.96, 17.955], [9.71, 2.461, 22.864], [6.209, 2.46, 22.862], [4.258, 2.401, 19.427], [7.889, 0.987, 17.828], [7.958, 3.753, 23.238], [6.143, 4.757, 17.655], [2.708, 3.718, 21.28], [3.121, 7.476, 17.338], [8.146, 7.53, 18.963], [4.458, -0.122, 21.75], [0.955, 6.566, 23.286], [6.209, 0.995, 21.468], [9.195, 7.234, 14.248], [2.584, 3.572, 19.159], [7.959, 1.311, 23.284], [2.702, 8.587, 19.058], [7.963, 10.089, 19.614], [7.913, 4.9, 19.617], [0.879, 10.13, 19.586], [0.958, 9.006, 23.222], [9.745, 3.569, 19.092], [7.959, -0.119, 21.75], [4.483, 7.536, 19.496], [3.157, 7.645, 13.985], [4.484, 6.099, 18.031], [2.709, 2.46, 22.86], [0.6, 0.118, 15.736], [0.237, 7.891, 15.665], [5.448, 3.089, 14.876], [6.101, 7.34, 17.49], [9.489, 8.488, 12.587], [3.351, 3.325, 15.552], [6.944, 8.534, 16.114], [6.981, 9.327, 12.053], [7.435, 1.235, 15.87], [4.476, 0.967, 13.327], [2.456, 5.239, 14.94], [5.238, 7.862, 13.006], [1.269, 6.104, 16.9], [0.094, 9.682, 10.953], [3.252, 9.246, 15.518], [5.824, 1.453, 14.729], [6.629, 9.763, 17.494], [9.134, 1.226, 14.462]]}, "run_times": ["melt and quench of 2 cells with the learned potential PET-MAD, 64 runs (162 atoms): 3,599 to 6,695 s each on 4 vCPUs (AMD EPYC, Intel Xeon).", "r²SCAN relaxation, 128 runs (162 atoms): 122 to 796 s each on 16 vCPUs (AMD EPYC, Intel Xeon).", "HSE06 single point, 4 runs (162 atoms): 448 to 781 s each on 16 vCPUs (AMD EPYC, Intel Xeon)."]}